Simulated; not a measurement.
{"formula": "SnSe", "space_group": "Pnma", "property": "relaxed structure and ground state", "method": {"name": "r²SCAN+rVV10", "program": "dft", "spin_orbit_shift_from": {"band gap": "r²SCAN+rVV10+SOC", "formation energy": "r²SCAN+rVV10+SOC"}, "in_general": "The crystal is relaxed with density functional theory in a plane-wave PAW code, using r²SCAN+rVV10, with spin. That is r²SCAN, a meta-GGA functional, with the nonlocal rVV10 term for dispersion forces. DFT starts from a learned potential's guess (PET-MAD or PET-OMat) where that lies near the starting structure, and from the starting structure too where the guess goes far. A few collinear magnetic orders are tried wherever a moment survives, and the relaxation keeps the starting symmetry unless such an order lowers it. All this is at 0 K, for perfectly ordered crystals, without zero-point energy, spin–orbit coupling or a Hubbard U."}, "values": {"volume_Å3_per_atom": 27.18, "density_g_per_cm3": 6.04, "formation_energy_eV_per_atom": -0.479, "cohesive_energy_eV_per_atom": 3.56, "band_gap_eV": 0.87, "least_direct_gap_eV": 1.13, "formation_energy_with_spin_orbit_eV_per_atom": -0.469, "band_gap_with_spin_orbit_eV": 0.84, "magnetic_order": "none"}, "structure": {"cell": {"a": 11.528, "b": 4.121, "c": 4.576}, "sites": [["Sn", "4c", 0.1179, 0.25, 0.1161], ["Se", "4c", 0.3536, 0.25, 0.0145]], "relaxed_in": "r²SCAN+rVV10", "starting_structure": "a calculated one from the Materials Project", "before_relaxation": {"space_group": "Pnma", "cell": {"a": 11.664, "b": 4.126, "c": 4.701}, "sites": [["Sn", "4c", 0.1188, 0.25, 0.1234], ["Se", "4c", 0.3514, 0.25, 0.0092]]}}, "notes_on_the_results": {"notes": ["Relaxed SnSe: space group Pnma, 8 atoms in the primitive cell, 27.18 Å³ per atom, 6.04 g/cm³", "Neighbours: Sn has 6 Se (3 at 2.76 to 2.77 and 3 at 3.45 to 3.48 Å) and 2 Sn at 3.57 Å. Se has 6 Sn (3 at 2.76 to 2.77 and 3 at 3.45 to 3.48 Å).", "The strongest bonds, judged by their lengths, form layers, and the shortest contact between those is Sn–Se at 3.48 Å.", "Formation energy: −0.479 eV per atom, from grey Sn (space group Fd-3m) and trigonal Se (space group P3_121).", "Magnetism: no moments survive from a start with parallel spins.", "Band gap (r²SCAN+rVV10): 0.87 eV, indirect, from a point near k = (0, 0, 0.33) to a point near k = (0, 0.32, 0). The least direct gap is 1.13 eV, at a point near k = (0, 0.32, 0). Here k is in the reciprocal axes of the conventional cell.", "Band gap in r²SCAN+rVV10, with spin–orbit coupling: 0.84 eV, against 0.87 eV without it. With it the least direct gap is 1.10 eV.", "In r²SCAN+rVV10 the coupling raises the formation energy by 0.010 eV per atom, to −0.469."]}, "run_times": {"this_calculation": ["r²SCAN+rVV10 single point, 2 runs (8 atoms): 7 s (32 k-points) and 77 s (40 k-points, spin-polarised) on 4 vCPUs.", "r²SCAN+rVV10 relaxation (8 atoms, 40 k-points, 9 steps): 2.8 min on 4 vCPUs (Intel Xeon).", "r²SCAN+rVV10 relaxation (8 atoms, 192 k-points, 8 steps): 43 s on 16 vCPUs (Intel Xeon).", "r²SCAN+rVV10 single point with band energies (8 atoms, 48 k-points, bands at 84 k-points): 10 s on 16 vCPUs (Intel Xeon).", "r²SCAN+rVV10 single point with band energies, 3 runs (8 atoms, 48 k-points): from 20 s (bands at 50 k-points) to 47 s (bands at 37 k-points) on 4 vCPUs (Intel Xeon), summing to 87 s.", "r²SCAN+rVV10+SOC single point with band energies (8 atoms, 32 k-points, bands at 15 k-points): 21 s on 16 vCPUs (Intel Xeon).", "Together these used 42 vCPU-minutes."]}}